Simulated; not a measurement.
{"series": "Quadrupole couplings: oxygen vacancies in amorphous In–Ga–Zn oxide (In:Ga:Zn = 10:1:1)", "what_changes": "the site", "about": "These values are gathered from the members' own records, and the series may have further members that aren't given here. A pair of members is compared in the methods that have both. The methods disagree on it if two put it in opposite orders, each by more than any stated margin, and it's otherwise too close to tell if one is within that margin. Signs are counted likewise. A percentage is null where the mean size is within the margin. Agreement between methods doesn't show that they're right.", "quantities": [{"quantity": "the size of ¹¹⁵In's C_Q at a metal with a share of the trapped electrons at charge 0, in MHz", "methods_and_checks": ["Plane-wave PAW DFT in VASP 6.6.1, with the potentials In_d, Ga_d_GW, Zn, O and H, at 450 eV, in a periodic amorphous cell of about 72 metal atoms, made self-consistent at the one k-point (¼, ¼, ¼). Each run begins with a rough one in PBEsol, which in a charged cell gives a BRMIX warning, as it starts from neutral atoms. Every run is a single point at a structure that r²SCAN relaxed in our DFT code, in a cell that a learned potential had quenched. A defect's structure is a minimum from a search about one site. It needn't be the lowest there, nor its charge the stable one. The cell has one defect for about 100 O, and a uniform background cancels any charge. Its O are matched to the perfect film's by the least movement, which also names any vacant site, and a distance from the defect is from the nearest of that site and its H. r²SCAN and LAK are meta-GGAs, and HSE06 is a screened hybrid. A quadrupole coupling, as NMR sees it, is C_Q = eQV_zz/h, where V_zz is the largest principal value in size of the electric field gradient at the nucleus, with the atoms at rest and no spin. η is that tensor's asymmetry, from 0 to 1, and near 1 the sign of C_Q means little. Q is 2.85783 for ²H, −25.58 for ¹⁷O, 772 for ¹¹⁵In, 107 for ⁷¹Ga and 122 for ⁶⁷Zn, in mb (Pyykkö, Mol. Phys. 116, 1328, 2018), the last good to 8%. The cores are frozen, so their polarisation is left out. The atoms described are any H, any hydroxyl's O, the nearest metal to any H on metal and, where electrons are trapped, the nearby metal or pair of metals whose spheres gain most s electrons in r²SCAN. Beside an H, those must also match the metals that hold the electrons in our DFT code. If that leaves no O or no metal, the most changed one is added, which is that within 4 Å whose 1s level the defect moves most, up or down. In, Ga and Zn count as bonded to O within 2.65, 2.35 and 2.5 Å, and to H within 2.45, 2.2 and 2.25, and H to O within 1.3. Against PySCF's r²SCAN with all electrons in 11 small molecules, the gradients at In, Ga and Zn were on average 10 to 12% too small with the usual potentials, and 2 to 4% with semicore ones, which free the next s and p shells. With either they were about 4% too small at O, and 3% too large at H. In four cells of amorphous InGaZnO₄, semicore potentials raised In's by 10%, Ga's by 9% and Zn's by 4%. No value here is corrected for that. In five defects' cells with the usual potentials, a cutoff of 600 eV or four k-points moved an element's in r²SCAN by under 1% on average. No larger cell was tried, and no second code has repeated a film. Against seven measured couplings of Zn, Ga and O in crystalline oxides and hydroxides, r²SCAN's median miss was 20%, which misses our bar of 15%, LAK's 20% and HSE06's 18%. r²SCAN's were 20 to 26% too small at three Ga, 43% at the one Zn, and up to 17% too large at three O. With semicore potentials, which we tried afterwards, its median miss was 18%. We found none at In or H, or in a film."], "members": [{"note": "Its form is shallow in r²SCAN, and may ionise in a larger cell.", "r²SCAN": 98.0, "LAK": 90.0, "HSE06": 100.0}, {"note": "Its form is shallow in r²SCAN, and may ionise in a larger cell.", "r²SCAN": 165.0, "HSE06": 175.0}, {"note": "Its form is shallow in r²SCAN, and may ionise in a larger cell.", "r²SCAN": 261.0, "LAK": 253.0, "HSE06": 271.0}, {"note": "Its form is shallow in r²SCAN, and may ionise in a larger cell.", "r²SCAN": 229.0, "LAK": 236.0, "HSE06": 247.0}, {"member": "cell 2, site 75, In 52 (4 O)", "note": "Its form is shallow in r²SCAN, and may ionise in a larger cell.", "LAK": 166.0}, {"member": "cell 2, site 75, In 56 (5 O)", "note": "Its form is shallow in r²SCAN, and may ionise in a larger cell.", "r²SCAN": 345.0, "LAK": 362.0, "HSE06": 371.0}, {"member": "cell 2, site 94, In 13 (5 O)", "note": "Its form is shallow in r²SCAN, and may ionise in a larger cell.", "r²SCAN": 64.0, "LAK": 69.0, "HSE06": 71.0}, {"member": "cell 2, site 94, In 30 (4 O)", "note": "Its form is shallow in r²SCAN, and may ionise in a larger cell.", "r²SCAN": 103.0, "LAK": 113.0, "HSE06": 112.0}, {"member": "cell 3, site 150, In 13 (5 O)", "note": "Its form is shallow in r²SCAN, and may ionise in a larger cell.", "r²SCAN": 97.0, "LAK": 110.0, "HSE06": 110.0}, {"member": "cell 3, site 150, In 26 (4 O)", "note": "Its form is shallow in r²SCAN, and may ionise in a larger cell.", "HSE06": 226.0}, {"member": "cell 3, site 85, In 18 (4 O)", "r²SCAN": 118.0, "LAK": 113.0, "HSE06": 125.0}, {"member": "cell 3, site 85, In 28 (3 O)", "r²SCAN": 213.0, "HSE06": 229.0}, {"member": "cell 3, site 87, In 15 (4 O)", "note": "Its form is shallow in r²SCAN, and may ionise in a larger cell.", "r²SCAN": 192.0, "LAK": 193.0}, {"member": "cell 3, site 87, In 46 (5 O)", "note": "Its form is shallow in r²SCAN, and may ionise in a larger cell.", "r²SCAN": 92.0, "LAK": 87.0, "HSE06": 95.0}, {"member": "cell 4, site 123, In 28 (4 O)", "note": "Its form is shallow in r²SCAN, and may ionise in a larger cell.", "r²SCAN": 179.0, "HSE06": 190.0}, {"member": "cell 4, site 123, In 30 (4 O)", "note": "Its form is shallow in r²SCAN, and may ionise in a larger cell.", "r²SCAN": 148.0, "LAK": 165.0, "HSE06": 165.0}, {"note": "Its form is shallow in r²SCAN, and may ionise in a larger cell.", "r²SCAN": 165.0}, {"note": "Its form leaves a lasting rearrangement of the film. Its form lies over another that a wider search found at its site."}, {"note": "Its form leaves a lasting rearrangement of the film. Its form lies over another that a wider search found at its site."}, {"note": "Its form is shallow in r²SCAN, and may ionise in a larger cell. Its form leaves a lasting rearrangement of the film.", "LAK": 243.0, "HSE06": 253.0}, {"note": "Its form is shallow in r²SCAN, and may ionise in a larger cell. Its form leaves a lasting rearrangement of the film.", "r²SCAN": 281.0, "LAK": 287.0}, {"r²SCAN": 315.0, "LAK": 328.0, "HSE06": 336.0}, {"member": "cell 5, site 78, In 34 (4 O)", "r²SCAN": 63.0, "LAK": 60.0, "HSE06": 66.0}, {"member": "cell 5, site 95, In 25 (5 O)", "r²SCAN": 296.0, "LAK": 290.0, "HSE06": 311.0}, {"member": "cell 6, site 125, In 6 (3 O)", "note": "Its form is shallow in r²SCAN, and may ionise in a larger cell.", "r²SCAN": 278.0, "LAK": 286.0, "HSE06": 293.0}, {"member": "cell 6, site 133, In 25 (4 O)", "r²SCAN": 132.0, "HSE06": 132.0}, {"member": "cell 6, site 133, In 36 (4 O)", "r²SCAN": 267.0, "LAK": 276.0}, {"member": "cell 6, site 79, In 1 (3 O)", "LAK": 322.0, "HSE06": 328.0}, {"member": "cell 6, site 79, In 26 (5 O)", "r²SCAN": 142.0, "LAK": 143.0, "HSE06": 151.0}, {"member": "cell 7, site 121, In 41 (4 O)", "note": "Its form leaves a lasting rearrangement of the film.", "r²SCAN": 103.0, "LAK": 101.0, "HSE06": 109.0}, {"member": "cell 7, site 121, In 49 (3 O)", "note": "Its form leaves a lasting rearrangement of the film.", "r²SCAN": 237.0, "LAK": 245.0, "HSE06": 257.0}, {"member": "cell 7, site 128, In 10 (4 O)", "r²SCAN": 247.0, "HSE06": 268.0}]}, {"quantity": "the size of ¹¹⁵In's C_Q at the most changed metal within 4 Å at charge +2, in MHz", "methods_and_checks": ["Plane-wave PAW DFT in VASP 6.6.1, with the potentials In_d, Ga_d_GW, Zn, O and H, at 450 eV, in a periodic amorphous cell of about 72 metal atoms, made self-consistent at the one k-point (¼, ¼, ¼). Each run begins with a rough one in PBEsol, which in a charged cell gives a BRMIX warning, as it starts from neutral atoms. Every run is a single point at a structure that r²SCAN relaxed in our DFT code, in a cell that a learned potential had quenched. A defect's structure is a minimum from a search about one site. It needn't be the lowest there, nor its charge the stable one. The cell has one defect for about 100 O, and a uniform background cancels any charge. Its O are matched to the perfect film's by the least movement, which also names any vacant site, and a distance from the defect is from the nearest of that site and its H. r²SCAN and LAK are meta-GGAs, and HSE06 is a screened hybrid. A quadrupole coupling, as NMR sees it, is C_Q = eQV_zz/h, where V_zz is the largest principal value in size of the electric field gradient at the nucleus, with the atoms at rest and no spin. η is that tensor's asymmetry, from 0 to 1, and near 1 the sign of C_Q means little. Q is 2.85783 for ²H, −25.58 for ¹⁷O, 772 for ¹¹⁵In, 107 for ⁷¹Ga and 122 for ⁶⁷Zn, in mb (Pyykkö, Mol. Phys. 116, 1328, 2018), the last good to 8%. The cores are frozen, so their polarisation is left out. The atoms described are any H, any hydroxyl's O, the nearest metal to any H on metal and, where electrons are trapped, the nearby metal or pair of metals whose spheres gain most s electrons in r²SCAN. Beside an H, those must also match the metals that hold the electrons in our DFT code. If that leaves no O or no metal, the most changed one is added, which is that within 4 Å whose 1s level the defect moves most, up or down. In, Ga and Zn count as bonded to O within 2.65, 2.35 and 2.5 Å, and to H within 2.45, 2.2 and 2.25, and H to O within 1.3. Against PySCF's r²SCAN with all electrons in 11 small molecules, the gradients at In, Ga and Zn were on average 10 to 12% too small with the usual potentials, and 2 to 4% with semicore ones, which free the next s and p shells. With either they were about 4% too small at O, and 3% too large at H. In four cells of amorphous InGaZnO₄, semicore potentials raised In's by 10%, Ga's by 9% and Zn's by 4%. No value here is corrected for that. In five defects' cells with the usual potentials, a cutoff of 600 eV or four k-points moved an element's in r²SCAN by under 1% on average. No larger cell was tried, and no second code has repeated a film. Against seven measured couplings of Zn, Ga and O in crystalline oxides and hydroxides, r²SCAN's median miss was 20%, which misses our bar of 15%, LAK's 20% and HSE06's 18%. r²SCAN's were 20 to 26% too small at three Ga, 43% at the one Zn, and up to 17% too large at three O. With semicore potentials, which we tried afterwards, its median miss was 18%. We found none at In or H, or in a film."], "members": [{"note": "Its form lies over another that a wider search found at its site.", "r²SCAN": 195.0, "LAK": 193.0, "HSE06": 205.0}, {"r²SCAN": 220.0, "LAK": 216.0}, {"member": "cell 1, site 137, In 55 (5 O)", "r²SCAN": 272.0, "LAK": 270.0, "HSE06": 287.0}, {"r²SCAN": 148.0, "LAK": 146.0, "HSE06": 158.0}, {"LAK": 196.0, "HSE06": 213.0}, {"r²SCAN": 286.0, "HSE06": 304.0}, {"member": "cell 2, site 75, In 56 (5 O)", "note": "Its form leaves a lasting rearrangement of the film.", "r²SCAN": 249.0, "LAK": 245.0, "HSE06": 264.0}, {"member": "cell 2, site 77, In 12 (5 O)", "r²SCAN": 385.0, "LAK": 382.0, "HSE06": 410.0}, {"member": "cell 2, site 94, In 13 (5 O)", "note": "Its form leaves a lasting rearrangement of the film.", "r²SCAN": 132.0, "LAK": 132.0, "HSE06": 140.0}, {"r²SCAN": 404.0, "LAK": 400.0, "HSE06": 429.0}, {"member": "cell 3, site 150, In 26 (5 O)", "r²SCAN": 424.0, "LAK": 417.0, "HSE06": 450.0}, {"member": "cell 3, site 85, In 18 (4 O)", "note": "Its form lies over another that a wider search found at its site.", "r²SCAN": 549.0, "LAK": 541.0, "HSE06": 578.0}, {"member": "cell 3, site 85, from a later search, In 14 (4 O)"}, {"member": "cell 3, site 87, In 46 (5 O)", "r²SCAN": 253.0, "LAK": 251.0, "HSE06": 268.0}, {"r²SCAN": 406.0, "LAK": 402.0, "HSE06": 432.0}, {"member": "cell 4, site 123, In 28 (5 O)", "r²SCAN": 133.0, "LAK": 132.0, "HSE06": 138.0}, {"note": "Its form lies over another that a wider search found at its site.", "r²SCAN": 95.0, "LAK": 95.0, "HSE06": 101.0}, {"note": "Its form leaves a lasting rearrangement of the film. Its form relaxes to another structure in HSE06.", "r²SCAN": 285.0, "LAK": 280.0, "HSE06": 306.0}, {"r²SCAN": 422.0, "LAK": 413.0, "HSE06": 447.0}, {"member": "cell 5, site 95, In 50 (5 O)", "note": "Its form leaves a lasting rearrangement of the film. Its form lies over another that a wider search found at its site.", "r²SCAN": 272.0, "LAK": 269.0}, {"member": "cell 5, site 95, from a later search, In 7 (5 O)", "r²SCAN": 223.0, "LAK": 220.0, "HSE06": 236.0}, {"member": "cell 6, site 125, In 49 (6 O)", "note": "Its form leaves a lasting rearrangement of the film.", "r²SCAN": 63.0, "LAK": 61.0, "HSE06": 68.0}, {"member": "cell 6, site 133, In 25 (4 O)", "r²SCAN": 298.0, "LAK": 291.0, "HSE06": 316.0}, {"member": "cell 6, site 79, from a later search, In 55 (5 O)", "note": "Its form leaves a lasting rearrangement of the film.", "LAK": 280.0, "HSE06": 299.0}, {"member": "cell 7, site 121, In 41 (5 O)", "r²SCAN": 241.0, "LAK": 239.0, "HSE06": 256.0}, {"member": "cell 7, site 128, In 6 (5 O)", "r²SCAN": 322.0, "LAK": 321.0, "HSE06": 339.0}]}, {"quantity": "the size of ¹⁷O's C_Q at the most changed O within 4 Å at charge +2, in MHz", "methods_and_checks": ["Plane-wave PAW DFT in VASP 6.6.1, with the potentials In_d, Ga_d_GW, Zn, O and H, at 450 eV, in a periodic amorphous cell of about 72 metal atoms, made self-consistent at the one k-point (¼, ¼, ¼). Each run begins with a rough one in PBEsol, which in a charged cell gives a BRMIX warning, as it starts from neutral atoms. Every run is a single point at a structure that r²SCAN relaxed in our DFT code, in a cell that a learned potential had quenched. A defect's structure is a minimum from a search about one site. It needn't be the lowest there, nor its charge the stable one. The cell has one defect for about 100 O, and a uniform background cancels any charge. Its O are matched to the perfect film's by the least movement, which also names any vacant site, and a distance from the defect is from the nearest of that site and its H. r²SCAN and LAK are meta-GGAs, and HSE06 is a screened hybrid. A quadrupole coupling, as NMR sees it, is C_Q = eQV_zz/h, where V_zz is the largest principal value in size of the electric field gradient at the nucleus, with the atoms at rest and no spin. η is that tensor's asymmetry, from 0 to 1, and near 1 the sign of C_Q means little. Q is 2.85783 for ²H, −25.58 for ¹⁷O, 772 for ¹¹⁵In, 107 for ⁷¹Ga and 122 for ⁶⁷Zn, in mb (Pyykkö, Mol. Phys. 116, 1328, 2018), the last good to 8%. The cores are frozen, so their polarisation is left out. The atoms described are any H, any hydroxyl's O, the nearest metal to any H on metal and, where electrons are trapped, the nearby metal or pair of metals whose spheres gain most s electrons in r²SCAN. Beside an H, those must also match the metals that hold the electrons in our DFT code. If that leaves no O or no metal, the most changed one is added, which is that within 4 Å whose 1s level the defect moves most, up or down. In, Ga and Zn count as bonded to O within 2.65, 2.35 and 2.5 Å, and to H within 2.45, 2.2 and 2.25, and H to O within 1.3. Against PySCF's r²SCAN with all electrons in 11 small molecules, the gradients at In, Ga and Zn were on average 10 to 12% too small with the usual potentials, and 2 to 4% with semicore ones, which free the next s and p shells. With either they were about 4% too small at O, and 3% too large at H. In four cells of amorphous InGaZnO₄, semicore potentials raised In's by 10%, Ga's by 9% and Zn's by 4%. No value here is corrected for that. In five defects' cells with the usual potentials, a cutoff of 600 eV or four k-points moved an element's in r²SCAN by under 1% on average. No larger cell was tried, and no second code has repeated a film. Against seven measured couplings of Zn, Ga and O in crystalline oxides and hydroxides, r²SCAN's median miss was 20%, which misses our bar of 15%, LAK's 20% and HSE06's 18%. r²SCAN's were 20 to 26% too small at three Ga, 43% at the one Zn, and up to 17% too large at three O. With semicore potentials, which we tried afterwards, its median miss was 18%. We found none at In or H, or in a film."], "members": [{"note": "Its form lies over another that a wider search found at its site.", "r²SCAN": 2.48, "HSE06": 2.62}, {"r²SCAN": 2.07, "LAK": 1.89, "HSE06": 2.23}, {"member": "cell 1, site 137, O 86 (In4)", "r²SCAN": 1.39, "LAK": 1.36, "HSE06": 1.41}, {"LAK": 2.51, "HSE06": 2.59}, {"r²SCAN": 3.87, "LAK": 3.69, "HSE06": 4.07}, {"r²SCAN": 3.3, "LAK": 3.1, "HSE06": 3.46}, {"member": "cell 2, site 75, O 110 (In3Ga)", "note": "Its form leaves a lasting rearrangement of the film.", "r²SCAN": 4.5, "LAK": 4.27, "HSE06": 4.64}, {"member": "cell 2, site 77, O 168 (In2GaZn)", "r²SCAN": 3.16, "LAK": 3.07, "HSE06": 3.25}, {"member": "cell 2, site 94, O 84 (In4)", "note": "Its form leaves a lasting rearrangement of the film.", "r²SCAN": 2.67, "LAK": 2.51, "HSE06": 2.8}, {"r²SCAN": 2.53, "HSE06": 2.6}, {"member": "cell 3, site 150, O 82 (In3Zn)", "r²SCAN": 3.66, "LAK": 3.44, "HSE06": 3.82}, {"member": "cell 3, site 85, O 105 (In3)", "note": "Its form lies over another that a wider search found at its site.", "r²SCAN": 3.02, "LAK": 2.79, "HSE06": 3.19}, {"member": "cell 3, site 87, O 101 (In2GaZn)", "r²SCAN": 2.08, "LAK": 2.02, "HSE06": 2.1}, {"r²SCAN": 5.7, "LAK": 5.32, "HSE06": 5.93}, {"member": "cell 4, site 123, O 124 (In3Zn)", "r²SCAN": 2.46, "LAK": 2.18, "HSE06": 2.71}, {"note": "Its form lies over another that a wider search found at its site.", "r²SCAN": 4.71, "LAK": 4.4, "HSE06": 4.94}, {"note": "Its form leaves a lasting rearrangement of the film."}, {"note": "Its form leaves a lasting rearrangement of the film. Its form relaxes to another structure in HSE06.", "r²SCAN": 2.23, "LAK": 2.11}, {"note": "Its form leaves a lasting rearrangement of the film. Its form lies over another that a wider search found at its site. Its form relaxes to another structure in HSE06.", "r²SCAN": 1.5, "LAK": 1.48, "HSE06": 1.56}, {"r²SCAN": 6.36, "LAK": 5.95, "HSE06": 6.62}, {"member": "cell 5, site 78, O 138 (In3Zn)", "note": "Its form lies over another that a wider search found at its site.", "r²SCAN": 2.89, "LAK": 2.8, "HSE06": 3.01}, {"member": "cell 5, site 95, O 171 (In2GaZn)", "note": "Its form leaves a lasting rearrangement of the film. Its form lies over another that a wider search found at its site.", "r²SCAN": 4.27, "LAK": 4.02, "HSE06": 4.47}, {"member": "cell 5, site 95, from a later search, O 120 (In3)", "r²SCAN": 4.1, "LAK": 3.84, "HSE06": 4.33}, {"member": "cell 6, site 122, O 146 (In3Zn)", "r²SCAN": 2.36, "LAK": 2.17}, {"member": "cell 6, site 125, O 100 (In3)", "note": "Its form leaves a lasting rearrangement of the film.", "r²SCAN": 4.22, "LAK": 3.84, "HSE06": 4.57}, {"member": "cell 6, site 133, O 132 (In4)", "r²SCAN": 1.45, "LAK": 1.36, "HSE06": 1.48}, {"member": "cell 6, site 79, O 87 (In4)", "note": "Its form lies over another that a wider search found at its site.", "r²SCAN": 0.53, "LAK": 0.41, "HSE06": 0.65}, {"member": "cell 6, site 79, from a later search, O 136 (In2)", "note": "Its form leaves a lasting rearrangement of the film.", "r²SCAN": 5.32, "LAK": 4.99, "HSE06": 5.64}, {"member": "cell 7, site 116, O 104 (In2Ga)", "note": "Its form leaves a lasting rearrangement of the film.", "r²SCAN": 6.21, "LAK": 5.74, "HSE06": 6.51}, {"member": "cell 7, site 121, O 124 (In3)", "r²SCAN": 4.22, "LAK": 3.76, "HSE06": 4.56}, {"member": "cell 7, site 128, O 119 (In4)", "r²SCAN": 4.27, "LAK": 4.05, "HSE06": 4.45}, {"r²SCAN": 3.66, "LAK": 3.21, "HSE06": 3.97}]}, {"quantity": "the size of ¹⁷O's C_Q at the most changed O within 4 Å at charge 0, in MHz", "methods_and_checks": ["Plane-wave PAW DFT in VASP 6.6.1, with the potentials In_d, Ga_d_GW, Zn, O and H, at 450 eV, in a periodic amorphous cell of about 72 metal atoms, made self-consistent at the one k-point (¼, ¼, ¼). Each run begins with a rough one in PBEsol, which in a charged cell gives a BRMIX warning, as it starts from neutral atoms. Every run is a single point at a structure that r²SCAN relaxed in our DFT code, in a cell that a learned potential had quenched. A defect's structure is a minimum from a search about one site. It needn't be the lowest there, nor its charge the stable one. The cell has one defect for about 100 O, and a uniform background cancels any charge. Its O are matched to the perfect film's by the least movement, which also names any vacant site, and a distance from the defect is from the nearest of that site and its H. r²SCAN and LAK are meta-GGAs, and HSE06 is a screened hybrid. A quadrupole coupling, as NMR sees it, is C_Q = eQV_zz/h, where V_zz is the largest principal value in size of the electric field gradient at the nucleus, with the atoms at rest and no spin. η is that tensor's asymmetry, from 0 to 1, and near 1 the sign of C_Q means little. Q is 2.85783 for ²H, −25.58 for ¹⁷O, 772 for ¹¹⁵In, 107 for ⁷¹Ga and 122 for ⁶⁷Zn, in mb (Pyykkö, Mol. Phys. 116, 1328, 2018), the last good to 8%. The cores are frozen, so their polarisation is left out. The atoms described are any H, any hydroxyl's O, the nearest metal to any H on metal and, where electrons are trapped, the nearby metal or pair of metals whose spheres gain most s electrons in r²SCAN. Beside an H, those must also match the metals that hold the electrons in our DFT code. If that leaves no O or no metal, the most changed one is added, which is that within 4 Å whose 1s level the defect moves most, up or down. In, Ga and Zn count as bonded to O within 2.65, 2.35 and 2.5 Å, and to H within 2.45, 2.2 and 2.25, and H to O within 1.3. Against PySCF's r²SCAN with all electrons in 11 small molecules, the gradients at In, Ga and Zn were on average 10 to 12% too small with the usual potentials, and 2 to 4% with semicore ones, which free the next s and p shells. With either they were about 4% too small at O, and 3% too large at H. In four cells of amorphous InGaZnO₄, semicore potentials raised In's by 10%, Ga's by 9% and Zn's by 4%. No value here is corrected for that. In five defects' cells with the usual potentials, a cutoff of 600 eV or four k-points moved an element's in r²SCAN by under 1% on average. No larger cell was tried, and no second code has repeated a film. Against seven measured couplings of Zn, Ga and O in crystalline oxides and hydroxides, r²SCAN's median miss was 20%, which misses our bar of 15%, LAK's 20% and HSE06's 18%. r²SCAN's were 20 to 26% too small at three Ga, 43% at the one Zn, and up to 17% too large at three O. With semicore potentials, which we tried afterwards, its median miss was 18%. We found none at In or H, or in a film."], "members": [{"note": "Its form is shallow in r²SCAN, and may ionise in a larger cell.", "r²SCAN": 3.34, "LAK": 3.07, "HSE06": 3.5}, {"r²SCAN": 1.85, "LAK": 1.68, "HSE06": 1.9}, {"r²SCAN": 4.3, "LAK": 3.81, "HSE06": 4.55}, {"note": "Its form is shallow in r²SCAN, and may ionise in a larger cell.", "r²SCAN": 3.6, "LAK": 3.34, "HSE06": 3.8}, {"member": "cell 2, site 75, O 150 (In3)", "note": "Its form is shallow in r²SCAN, and may ionise in a larger cell.", "r²SCAN": 4.42, "LAK": 3.9, "HSE06": 4.72}, {"member": "cell 2, site 94, O 158 (In3)", "note": "Its form is shallow in r²SCAN, and may ionise in a larger cell.", "r²SCAN": 5.83, "LAK": 5.37, "HSE06": 6.16}, {"r²SCAN": 3.85, "LAK": 3.67, "HSE06": 3.91}, {"member": "cell 3, site 150, O 118 (In4)", "note": "Its form is shallow in r²SCAN, and may ionise in a larger cell.", "r²SCAN": 1.1, "LAK": 1.05, "HSE06": 1.13}, {"member": "cell 3, site 85, O 105 (In4)", "r²SCAN": 1.69, "LAK": 1.63, "HSE06": 1.74}, {"note": "Its form is shallow in r²SCAN, and may ionise in a larger cell.", "r²SCAN": 1.38, "LAK": 1.19, "HSE06": 1.53}, {"r²SCAN": 6.02, "LAK": 5.63, "HSE06": 6.25}, {"member": "cell 4, site 123, O 124 (In2Zn2)", "note": "Its form is shallow in r²SCAN, and may ionise in a larger cell.", "r²SCAN": 1.56, "LAK": 1.46, "HSE06": 1.71}, {"note": "Its form is shallow in r²SCAN, and may ionise in a larger cell.", "r²SCAN": 2.54, "LAK": 2.42, "HSE06": 2.66}, {"note": "Its form leaves a lasting rearrangement of the film. Its form lies over another that a wider search found at its site.", "r²SCAN": 2.41, "LAK": 2.24, "HSE06": 2.61}, {"note": "Its form is shallow in r²SCAN, and may ionise in a larger cell. Its form leaves a lasting rearrangement of the film.", "LAK": 2.27, "HSE06": 2.6}, {"r²SCAN": 3.94, "LAK": 3.7, "HSE06": 4.16}, {"r²SCAN": 3.1, "LAK": 2.95, "HSE06": 3.18}, {"member": "cell 5, site 78, O 99 (In2Zn)", "r²SCAN": 3.59, "LAK": 3.35, "HSE06": 3.79}, {"member": "cell 5, site 95, O 115 (InGaZn)", "r²SCAN": 3.97, "LAK": 3.73, "HSE06": 4.16}, {"member": "cell 6, site 122, O 92 (In2Ga)", "note": "Its form is shallow in r²SCAN, and may ionise in a larger cell.", "r²SCAN": 5.11, "LAK": 4.69, "HSE06": 5.4}, {"member": "cell 6, site 125, O 135 (In4)", "note": "Its form is shallow in r²SCAN, and may ionise in a larger cell.", "r²SCAN": 2.69, "LAK": 2.49, "HSE06": 2.95}, {"member": "cell 6, site 133, O 74 (In3)", "r²SCAN": 4.86, "LAK": 4.36, "HSE06": 5.21}, {"member": "cell 6, site 79, O 143 (In3)", "r²SCAN": 5.97, "LAK": 5.55, "HSE06": 6.26}, {"member": "cell 7, site 116, O 87 (In3)", "note": "Its form leaves a lasting rearrangement of the film. Its form relaxes to another structure in HSE06.", "r²SCAN": 5.83, "LAK": 5.36, "HSE06": 6.13}, {"note": "Its form leaves a lasting rearrangement of the film.", "r²SCAN": 3.29, "LAK": 3.03, "HSE06": 3.49}, {"member": "cell 7, site 128, O 103 (InGaZn)", "r²SCAN": 4.81, "LAK": 4.41, "HSE06": 5.04}]}, {"quantity": "the size of ⁷¹Ga's C_Q at a metal with a share of the trapped electrons at charge 0, in MHz", "methods_and_checks": ["Plane-wave PAW DFT in VASP 6.6.1, with the potentials In_d, Ga_d_GW, Zn, O and H, at 450 eV, in a periodic amorphous cell of about 72 metal atoms, made self-consistent at the one k-point (¼, ¼, ¼). Each run begins with a rough one in PBEsol, which in a charged cell gives a BRMIX warning, as it starts from neutral atoms. Every run is a single point at a structure that r²SCAN relaxed in our DFT code, in a cell that a learned potential had quenched. A defect's structure is a minimum from a search about one site. It needn't be the lowest there, nor its charge the stable one. The cell has one defect for about 100 O, and a uniform background cancels any charge. Its O are matched to the perfect film's by the least movement, which also names any vacant site, and a distance from the defect is from the nearest of that site and its H. r²SCAN and LAK are meta-GGAs, and HSE06 is a screened hybrid. A quadrupole coupling, as NMR sees it, is C_Q = eQV_zz/h, where V_zz is the largest principal value in size of the electric field gradient at the nucleus, with the atoms at rest and no spin. η is that tensor's asymmetry, from 0 to 1, and near 1 the sign of C_Q means little. Q is 2.85783 for ²H, −25.58 for ¹⁷O, 772 for ¹¹⁵In, 107 for ⁷¹Ga and 122 for ⁶⁷Zn, in mb (Pyykkö, Mol. Phys. 116, 1328, 2018), the last good to 8%. The cores are frozen, so their polarisation is left out. The atoms described are any H, any hydroxyl's O, the nearest metal to any H on metal and, where electrons are trapped, the nearby metal or pair of metals whose spheres gain most s electrons in r²SCAN. Beside an H, those must also match the metals that hold the electrons in our DFT code. If that leaves no O or no metal, the most changed one is added, which is that within 4 Å whose 1s level the defect moves most, up or down. In, Ga and Zn count as bonded to O within 2.65, 2.35 and 2.5 Å, and to H within 2.45, 2.2 and 2.25, and H to O within 1.3. Against PySCF's r²SCAN with all electrons in 11 small molecules, the gradients at In, Ga and Zn were on average 10 to 12% too small with the usual potentials, and 2 to 4% with semicore ones, which free the next s and p shells. With either they were about 4% too small at O, and 3% too large at H. In four cells of amorphous InGaZnO₄, semicore potentials raised In's by 10%, Ga's by 9% and Zn's by 4%. No value here is corrected for that. In five defects' cells with the usual potentials, a cutoff of 600 eV or four k-points moved an element's in r²SCAN by under 1% on average. No larger cell was tried, and no second code has repeated a film. Against seven measured couplings of Zn, Ga and O in crystalline oxides and hydroxides, r²SCAN's median miss was 20%, which misses our bar of 15%, LAK's 20% and HSE06's 18%. r²SCAN's were 20 to 26% too small at three Ga, 43% at the one Zn, and up to 17% too large at three O. With semicore potentials, which we tried afterwards, its median miss was 18%. We found none at In or H, or in a film."], "members": [{"note": "Its form is shallow in r²SCAN, and may ionise in a larger cell.", "r²SCAN": 10.3, "LAK": 9.5, "HSE06": 10.3}, {"r²SCAN": 8.2, "LAK": 8.0, "HSE06": 8.7}, {"member": "cell 5, site 78, Ga 65 (3 O)", "r²SCAN": 18.7, "LAK": 19.3, "HSE06": 19.3}, {"member": "cell 5, site 95, Ga 60 (3 O)", "r²SCAN": 12.3, "LAK": 13.4, "HSE06": 12.9}, {"member": "cell 6, site 122, Ga 62 (3 O)", "note": "Its form is shallow in r²SCAN, and may ionise in a larger cell.", "r²SCAN": 18.4, "LAK": 18.3, "HSE06": 18.5}, {"member": "cell 7, site 116, Ga 62 (3 O)", "note": "Its form leaves a lasting rearrangement of the film. Its form relaxes to another structure in HSE06.", "r²SCAN": 15.6, "LAK": 16.7, "HSE06": 16.4}, {"member": "cell 7, site 128, Ga 65 (3 O)", "r²SCAN": 16.5, "LAK": 17.0, "HSE06": 16.9}], "agreement": {"margin": 0.2, "all methods": {"on_each_member's_sign": {"agree": 7, "disagree": 0}, "on_each_pair's_order": {"agree": 21, "disagree": 0}}, "LAK against r²SCAN": {"on_each_member's_sign": {"agree": 7, "disagree": 0}, "on_each_pair's_order": {"agree": 21, "disagree": 0}, "mean_difference": 0.314, "mean_absolute_difference_as_percent_of_the_mean_size": 4.4, "mean_absolute_difference_in_changes_between_members_as_percent_of_their_mean_size": 17.3}, "HSE06 against r²SCAN": {"on_each_member's_sign": {"agree": 7, "disagree": 0}, "on_each_pair's_order": {"agree": 21, "disagree": 0}, "mean_difference": 0.429, "mean_absolute_difference_as_percent_of_the_mean_size": 3.0, "mean_absolute_difference_in_changes_between_members_as_percent_of_their_mean_size": 6.9}}}, {"quantity": "the size of ⁶⁷Zn's C_Q at the most changed metal within 4 Å at charge +2, in MHz", "methods_and_checks": ["Plane-wave PAW DFT in VASP 6.6.1, with the potentials In_d, Ga_d_GW, Zn, O and H, at 450 eV, in a periodic amorphous cell of about 72 metal atoms, made self-consistent at the one k-point (¼, ¼, ¼). Each run begins with a rough one in PBEsol, which in a charged cell gives a BRMIX warning, as it starts from neutral atoms. Every run is a single point at a structure that r²SCAN relaxed in our DFT code, in a cell that a learned potential had quenched. A defect's structure is a minimum from a search about one site. It needn't be the lowest there, nor its charge the stable one. The cell has one defect for about 100 O, and a uniform background cancels any charge. Its O are matched to the perfect film's by the least movement, which also names any vacant site, and a distance from the defect is from the nearest of that site and its H. r²SCAN and LAK are meta-GGAs, and HSE06 is a screened hybrid. A quadrupole coupling, as NMR sees it, is C_Q = eQV_zz/h, where V_zz is the largest principal value in size of the electric field gradient at the nucleus, with the atoms at rest and no spin. η is that tensor's asymmetry, from 0 to 1, and near 1 the sign of C_Q means little. Q is 2.85783 for ²H, −25.58 for ¹⁷O, 772 for ¹¹⁵In, 107 for ⁷¹Ga and 122 for ⁶⁷Zn, in mb (Pyykkö, Mol. Phys. 116, 1328, 2018), the last good to 8%. The cores are frozen, so their polarisation is left out. The atoms described are any H, any hydroxyl's O, the nearest metal to any H on metal and, where electrons are trapped, the nearby metal or pair of metals whose spheres gain most s electrons in r²SCAN. Beside an H, those must also match the metals that hold the electrons in our DFT code. If that leaves no O or no metal, the most changed one is added, which is that within 4 Å whose 1s level the defect moves most, up or down. In, Ga and Zn count as bonded to O within 2.65, 2.35 and 2.5 Å, and to H within 2.45, 2.2 and 2.25, and H to O within 1.3. Against PySCF's r²SCAN with all electrons in 11 small molecules, the gradients at In, Ga and Zn were on average 10 to 12% too small with the usual potentials, and 2 to 4% with semicore ones, which free the next s and p shells. With either they were about 4% too small at O, and 3% too large at H. In four cells of amorphous InGaZnO₄, semicore potentials raised In's by 10%, Ga's by 9% and Zn's by 4%. No value here is corrected for that. In five defects' cells with the usual potentials, a cutoff of 600 eV or four k-points moved an element's in r²SCAN by under 1% on average. No larger cell was tried, and no second code has repeated a film. Against seven measured couplings of Zn, Ga and O in crystalline oxides and hydroxides, r²SCAN's median miss was 20%, which misses our bar of 15%, LAK's 20% and HSE06's 18%. r²SCAN's were 20 to 26% too small at three Ga, 43% at the one Zn, and up to 17% too large at three O. With semicore potentials, which we tried afterwards, its median miss was 18%. We found none at In or H, or in a film."], "members": [{"note": "Its form leaves a lasting rearrangement of the film."}, {"note": "Its form leaves a lasting rearrangement of the film. Its form lies over another that a wider search found at its site. Its form relaxes to another structure in HSE06.", "r²SCAN": 49.9, "LAK": 50.5, "HSE06": 50.9}, {"member": "cell 5, site 78, Zn 67 (5 O)", "note": "Its form lies over another that a wider search found at its site.", "LAK": 22.8}, {"member": "cell 6, site 122, Zn 68 (4 O)", "r²SCAN": 32.6, "LAK": 33.3, "HSE06": 33.2}, {"r²SCAN": 27.1, "LAK": 27.7, "HSE06": 27.3}]}, {"quantity": "the size of ⁷¹Ga's C_Q at the most changed metal within 4 Å at charge +2, in MHz", "methods_and_checks": ["Plane-wave PAW DFT in VASP 6.6.1, with the potentials In_d, Ga_d_GW, Zn, O and H, at 450 eV, in a periodic amorphous cell of about 72 metal atoms, made self-consistent at the one k-point (¼, ¼, ¼). Each run begins with a rough one in PBEsol, which in a charged cell gives a BRMIX warning, as it starts from neutral atoms. Every run is a single point at a structure that r²SCAN relaxed in our DFT code, in a cell that a learned potential had quenched. A defect's structure is a minimum from a search about one site. It needn't be the lowest there, nor its charge the stable one. The cell has one defect for about 100 O, and a uniform background cancels any charge. Its O are matched to the perfect film's by the least movement, which also names any vacant site, and a distance from the defect is from the nearest of that site and its H. r²SCAN and LAK are meta-GGAs, and HSE06 is a screened hybrid. A quadrupole coupling, as NMR sees it, is C_Q = eQV_zz/h, where V_zz is the largest principal value in size of the electric field gradient at the nucleus, with the atoms at rest and no spin. η is that tensor's asymmetry, from 0 to 1, and near 1 the sign of C_Q means little. Q is 2.85783 for ²H, −25.58 for ¹⁷O, 772 for ¹¹⁵In, 107 for ⁷¹Ga and 122 for ⁶⁷Zn, in mb (Pyykkö, Mol. Phys. 116, 1328, 2018), the last good to 8%. The cores are frozen, so their polarisation is left out. The atoms described are any H, any hydroxyl's O, the nearest metal to any H on metal and, where electrons are trapped, the nearby metal or pair of metals whose spheres gain most s electrons in r²SCAN. Beside an H, those must also match the metals that hold the electrons in our DFT code. If that leaves no O or no metal, the most changed one is added, which is that within 4 Å whose 1s level the defect moves most, up or down. In, Ga and Zn count as bonded to O within 2.65, 2.35 and 2.5 Å, and to H within 2.45, 2.2 and 2.25, and H to O within 1.3. Against PySCF's r²SCAN with all electrons in 11 small molecules, the gradients at In, Ga and Zn were on average 10 to 12% too small with the usual potentials, and 2 to 4% with semicore ones, which free the next s and p shells. With either they were about 4% too small at O, and 3% too large at H. In four cells of amorphous InGaZnO₄, semicore potentials raised In's by 10%, Ga's by 9% and Zn's by 4%. No value here is corrected for that. In five defects' cells with the usual potentials, a cutoff of 600 eV or four k-points moved an element's in r²SCAN by under 1% on average. No larger cell was tried, and no second code has repeated a film. Against seven measured couplings of Zn, Ga and O in crystalline oxides and hydroxides, r²SCAN's median miss was 20%, which misses our bar of 15%, LAK's 20% and HSE06's 18%. r²SCAN's were 20 to 26% too small at three Ga, 43% at the one Zn, and up to 17% too large at three O. With semicore potentials, which we tried afterwards, its median miss was 18%. We found none at In or H, or in a film."], "members": [{"member": "cell 6, site 79, Ga 63 (4 O)", "note": "Its form lies over another that a wider search found at its site.", "r²SCAN": 39.2, "LAK": 39.3, "HSE06": 40.7}, {"member": "cell 7, site 116, Ga 62 (4 O)", "note": "Its form leaves a lasting rearrangement of the film.", "r²SCAN": 25.9, "LAK": 26.0, "HSE06": 26.9}], "agreement": {"margin": 0.2, "all methods": {"on_each_member's_sign": {"agree": 2, "disagree": 0}, "on_each_pair's_order": {"agree": 1, "disagree": 0}}, "LAK against r²SCAN": {"on_each_member's_sign": {"agree": 2, "disagree": 0}, "on_each_pair's_order": {"agree": 1, "disagree": 0}, "mean_difference": 0.1, "mean_absolute_difference_as_percent_of_the_mean_size": 0.3, "mean_absolute_difference_in_changes_between_members_as_percent_of_their_mean_size": 0.0}, "HSE06 against r²SCAN": {"on_each_member's_sign": {"agree": 2, "disagree": 0}, "on_each_pair's_order": {"agree": 1, "disagree": 0}, "mean_difference": 1.25, "mean_absolute_difference_as_percent_of_the_mean_size": 3.8, "mean_absolute_difference_in_changes_between_members_as_percent_of_their_mean_size": 3.8}}}]}